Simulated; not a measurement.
{"material": "amorphous AlNdO₃ on 4H-SiC", "family": "amorphous insulators on GaN and silicon carbide", "design": {"channel": "4H-SiC", "host": "Al", "guest": "Nd", "share": 0.5, "nitrogen": 0}, "what": "one cell of amorphous AlNdO₃", "formula": "Al21Nd21O63", "method": "Quenched from the melt with the learned potential PET-MAD, which also gave the vibrations, and relaxed with its cell in r²SCAN (our DFT code). The gap with vibrations is from one snapshot, so its difference from the gap at rest is noisy. A gap is at Γ. It passes over one filled level for every 20 anions, and up to as many empty ones that are spread over fewer than ten atoms. The optical permittivity is from r²SCAN in VASP.", "check_against_measurements": {"summary": "Barriers for holes were compared with 18 photoemission values from three groups, mostly of simple oxides on GaN. A change of insulator within one group's values was 0.63 eV off, against 1.03 eV for predicting no change, but among the metal oxides alone it was hardly better than predicting no change. Barriers for electrons failed the same check (1.6 eV off, no better than no change), and oxynitrides, the interface's own dipole and the other properties are unchecked.", "properties": {"barrier for holes": {"bar": "missed, with an error in a change of 0.63 eV, where 0.5 was allowed and predicting no change gives 1.03", "least_change_taken_as_resolved": "0.65 eV"}}, "failed": {"barrier for electrons": "an error in a change of 1.63 eV, against a bar of 0.50 and 1.60 for predicting no change"}}, "known_limit": "Against 12 measured cases on GaN and SiC, ten of this method's conduction edges were within about 0.8 eV, as often high as low. MgO's was about 3 eV too low, and that of an oxide of Al and Ti 1.5 eV too high. So a change in the barrier for electrons between insulators was no better than predicting none. Where our DFT code holds a lanthanide's 4f shell in the core, it uses pslibrary's PAW files with an added f projector. That projector was set by agreement with VASP, so a repeat in VASP isn't wholly independent.", "caveats": ["The learned potential treated Nd as La. DFT has Nd with its 4f shell in the core, so the edges leave out any 4f levels.", "By our own rule, a cell is partly crystallised if its cations' strongest Bragg peak is over half a perfect crystal's. Glassy ones have 0.15 to 0.4 of it, and some lie between.", "The hybrid's gaps of these glasses can miss those of real films by about 2 eV either way. Silica's is 9.9 eV against a measured 8.9 (Afanas'ev and Stesmans, 2000), and MgO's barriers on GaN are 2.3 eV for holes and 0.1 for electrons, against a measured 1.2 and 2.8 (Supardan and colleagues, 2019)."], "quench_ps": 13.8, "partly_crystallised": false, "density_g_cm3": 5.056, "optical_permittivity_zz": 3.367, "gap_ev": {"r2scan": 4.08, "hse06": 5.072, "dielectric_dependent_pbe0": 6.232, "dielectric_dependent_pbe0_with_vibrations": 6.121}, "cations": {"Al": {"anions_around": 4.143, "median_bond_angstrom": 1.773}, "Nd": {"anions_around": 6.762, "median_bond_angstrom": 2.444}}, "largest_force_left_ev_angstrom": 0.033, "structure_from_learned_potential": {"lattice_angstrom": [[11.637, 0.0, 0.0], [0.0, 11.637, 0.0], [0.0, 0.0, 11.637]], "sites_fractional": [["O", 0.5521, 0.073, 0.5253], ["O", 0.2732, 0.841, 0.9781], ["O", 0.3787, 0.3055, 0.1582], ["O", 0.2406, 0.2367, 0.8653], ["O", 0.5089, 0.8185, 0.0854], ["O", 0.4212, 0.8623, 0.5179], ["Nd", 0.2542, 0.0152, 0.8477], ["Nd", 0.709, 0.6893, 0.6142], ["Nd", 0.882, 0.9624, 0.4348], ["O", 0.875, 0.8523, 0.2397], ["Al", 0.859, 0.4181, 0.702], ["O", 0.0871, 0.4962, 0.5846], ["O", 0.0069, 0.1121, 0.3804], ["Nd", 0.759, 0.5142, 0.1171], ["Nd", 0.2959, 0.7449, 0.4054], ["O", 0.8462, 0.5407, 0.6158], ["Al", 0.56, 0.9182, 0.5249], ["Nd", 0.4543, 0.6374, 0.1443], ["O", 0.2992, 0.4045, 0.3871], ["O", 0.1993, 0.7803, 0.5904], ["Al", 0.1536, 0.9223, 0.565], ["Al", 0.4167, 0.886, 0.9935], ["Al", 0.3789, 0.2835, 0.8142], ["O", 0.6444, 0.819, 0.4372], ["O", 0.4665, 0.2536, 0.3899], ["O", 0.6276, 0.0525, 0.8475], ["Al", 0.7356, 0.2037, 0.2283], ["O", 0.3458, 0.586, 0.5631], ["O", 0.144, 0.6107, 0.3582], ["O", 0.9272, 0.7483, 0.4423], ["Al", 0.4974, 0.1114, 0.8942], ["O", 0.9156, 0.3149, 0.5995], ["O", 0.8591, 0.7365, 0.7597], ["O", 0.4717, 0.6387, 0.3486], ["Nd", 0.8207, 0.4419, 0.4271], ["O", 0.9662, 0.4101, 0.8089], ["Al", 0.0538, 0.3522, 0.5458], ["O", 0.6001, 0.8658, 0.665], ["O", 0.158, 0.4558, 0.2031], ["Al", 0.9846, 0.6669, 0.0369], ["O", 0.2509, 0.172, 0.3543], ["O", 0.8024, 0.3364, 0.259], ["O", 0.8634, 0.579, 0.2807], ["Nd", 0.7146, 0.8587, 0.1128], ["Al", 0.5935, 0.1833, 0.4265], ["Al", 0.5976, 0.906, 0.8088], ["Al", 0.7824, 0.7086, 0.8882], ["O", 0.9641, 0.5219, 0.0317], ["O", 0.625, 0.2196, 0.1266], ["O", 0.5527, 0.4562, 0.0694], ["Nd", 0.3938, 0.7474, 0.6842], ["O", 0.5507, 0.5964, 0.6842], ["Al", 0.2049, 0.7104, 0.9358], ["Nd", 0.7751, 0.159, 0.9733], ["O", 0.0645, 0.025, 0.8788], ["O", 0.3617, 0.4286, 0.8709], ["O", 0.1768, 0.9416, 0.4152], ["O", 0.6632, 0.3005, 0.4968], ["O", 0.2133, 0.5967, 0.0377], ["O", 0.251, 0.6587, 0.8026], ["O", 0.0594, 0.7545, 0.9417], ["O", 0.0442, 0.3708, 0.3958], ["Nd", 0.5803, 0.4634, 0.8398], ["Al", 0.1673, 0.6177, 0.1937], ["O", 0.851, 0.1338, 0.1578], ["O", 0.7943, 0.0064, 0.6043], ["O", 0.1145, 0.067, 0.1843], ["O", 0.7247, 0.3635, 0.7448], ["Nd", 0.0171, 0.6836, 0.6037], ["O", 0.6873, 0.8246, 0.8932], ["Al", 0.6154, 0.6894, 0.3578], ["Nd", 0.9003, 0.9429, 0.7744], ["O", 0.8494, 0.9668, 0.9903], ["Nd", 0.3352, 0.1675, 0.5611], ["O", 0.2249, 0.0249, 0.6492], ["O", 0.6934, 0.1148, 0.3397], ["O", 0.665, 0.5757, 0.4477], ["Nd", 0.7192, 0.1784, 0.6552], ["Nd", 0.4856, 0.4673, 0.4933], ["O", 0.7138, 0.5788, 0.9069], ["O", 0.009, 0.9113, 0.6056], ["Al", 0.1453, 0.0645, 0.3341], ["O", 0.4059, 0.3382, 0.6667], ["Nd", 0.052, 0.2165, 0.7879], ["O", 0.0388, 0.7052, 0.1755], ["O", 0.2885, 0.7088, 0.2122], ["O", 0.6522, 0.684, 0.2106], ["O", 0.4154, 0.1353, 0.7692], ["O", 0.4541, 0.8751, 0.8441], ["Al", 0.9408, 0.3979, 0.9564], ["Al", 0.1615, 0.4617, 0.3562], ["Nd", 0.2276, 0.3876, 0.0243], ["Al", 0.3443, 0.2813, 0.3059], ["O", 0.8427, 0.7191, 0.0292], ["Al", 0.5132, 0.3098, 0.0828], ["Nd", 0.0014, 0.2469, 0.2206], ["O", 0.5013, 0.2599, 0.9308], ["O", 0.162, 0.2766, 0.6178], ["O", 0.8046, 0.3542, 0.9969], ["Nd", 0.25, 0.481, 0.6974], ["Al", 0.9285, 0.7145, 0.2927], ["O", 0.8651, 0.1463, 0.7949], ["Nd", 0.0192, 0.9343, 0.0782], ["O", 0.4159, 0.0376, 0.9945], ["O", 0.0414, 0.2934, 0.0011]]}, "structure_after_r2scan": {"lattice_angstrom": [[11.81, -0.048, 0.14], [-0.048, 11.238, 0.126], [0.14, 0.126, 11.395]], "sites_fractional": [["O", 0.5476, 0.0778, 0.5315], ["O", 0.2723, 0.8447, 0.9817], ["O", 0.3799, 0.3134, 0.1578], ["O", 0.2418, 0.2394, 0.8703], ["O", 0.5124, 0.8184, 0.0865], ["O", 0.4211, 0.8603, 0.5023], ["Nd", 0.2572, 0.0198, 0.8542], ["Nd", 0.7134, 0.6984, 0.6095], ["Nd", 0.8846, 0.9608, 0.437], ["O", 0.8706, 0.8605, 0.2398], ["Al", 0.8516, 0.4139, 0.7105], ["O", 0.0888, 0.4902, 0.5813], ["O", 0.0108, 0.1092, 0.3803], ["Nd", 0.7643, 0.5116, 0.1187], ["Nd", 0.2986, 0.7334, 0.4008], ["O", 0.8427, 0.5398, 0.6183], ["Al", 0.5565, 0.9197, 0.5172], ["Nd", 0.4697, 0.6292, 0.1491], ["O", 0.2932, 0.4089, 0.3951], ["O", 0.1972, 0.7634, 0.5821], ["Al", 0.1613, 0.9132, 0.561], ["Al", 0.4156, 0.8848, 0.9978], ["Al", 0.3765, 0.2914, 0.8133], ["O", 0.6485, 0.8228, 0.433], ["O", 0.4695, 0.2671, 0.3915], ["O", 0.6259, 0.0571, 0.8377], ["Al", 0.7381, 0.1992, 0.225], ["O", 0.3522, 0.5928, 0.5611], ["O", 0.1337, 0.614, 0.3577], ["O", 0.9145, 0.7498, 0.4456], ["Al", 0.4966, 0.1143, 0.8885], ["O", 0.9061, 0.3102, 0.602], ["O", 0.8646, 0.7367, 0.7531], ["O", 0.4785, 0.6351, 0.3501], ["Nd", 0.819, 0.4399, 0.4321], ["O", 0.9637, 0.414, 0.8101], ["Al", 0.0472, 0.3415, 0.5502], ["O", 0.5887, 0.861, 0.6597], ["O", 0.1524, 0.4469, 0.2073], ["Al", 0.9925, 0.6717, 0.0343], ["O", 0.2587, 0.1689, 0.3609], ["O", 0.8004, 0.3367, 0.2591], ["O", 0.863, 0.5785, 0.2823], ["Nd", 0.7167, 0.8558, 0.1067], ["Al", 0.5929, 0.1911, 0.4298], ["Al", 0.5971, 0.903, 0.805], ["Al", 0.7885, 0.7056, 0.8859], ["O", 0.9531, 0.525, 0.0418], ["O", 0.6243, 0.2113, 0.1256], ["O", 0.5606, 0.4576, 0.0684], ["Nd", 0.3962, 0.7544, 0.6787], ["O", 0.5542, 0.5978, 0.6837], ["Al", 0.1964, 0.7204, 0.9304], ["Nd", 0.7688, 0.1575, 0.9651], ["O", 0.0685, 0.032, 0.884], ["O", 0.3614, 0.4391, 0.872], ["O", 0.1826, 0.9333, 0.4066], ["O", 0.6622, 0.3073, 0.5039], ["O", 0.1699, 0.5985, 0.0289], ["O", 0.2512, 0.6659, 0.7999], ["O", 0.0546, 0.7754, 0.9327], ["O", 0.035, 0.365, 0.3978], ["Nd", 0.5821, 0.4669, 0.8416], ["Al", 0.1589, 0.6157, 0.1928], ["O", 0.8524, 0.1277, 0.1535], ["O", 0.7944, 0.9881, 0.6125], ["O", 0.116, 0.0808, 0.179], ["O", 0.7206, 0.3503, 0.7595], ["Nd", 0.0117, 0.6813, 0.6002], ["O", 0.688, 0.8191, 0.8871], ["Al", 0.6201, 0.6888, 0.3572], ["Nd", 0.9143, 0.9414, 0.7769], ["O", 0.8443, 0.9679, 0.9819], ["Nd", 0.3333, 0.1667, 0.5634], ["O", 0.2436, 0.0028, 0.6524], ["O", 0.6958, 0.1163, 0.3486], ["O", 0.6681, 0.5745, 0.4515], ["Nd", 0.7264, 0.1707, 0.6532], ["Nd", 0.4921, 0.4684, 0.5004], ["O", 0.7255, 0.5692, 0.9067], ["O", 0.0176, 0.9107, 0.602], ["Al", 0.1491, 0.0657, 0.3304], ["O", 0.3962, 0.3458, 0.6608], ["Nd", 0.0533, 0.2212, 0.8019], ["O", 0.0378, 0.7193, 0.1759], ["O", 0.2942, 0.6811, 0.2027], ["O", 0.6576, 0.6788, 0.2078], ["O", 0.4122, 0.1398, 0.7665], ["O", 0.4549, 0.8725, 0.8457], ["Al", 0.9442, 0.4007, 0.9616], ["Al", 0.1546, 0.4599, 0.3644], ["Nd", 0.23, 0.3884, 0.0267], ["Al", 0.3449, 0.2888, 0.3103], ["O", 0.847, 0.7217, 0.0278], ["Al", 0.5151, 0.3074, 0.0827], ["Nd", 0.9968, 0.2529, 0.2194], ["O", 0.5024, 0.2665, 0.9268], ["O", 0.1528, 0.2612, 0.6228], ["O", 0.815, 0.3439, 0.0071], ["Nd", 0.2484, 0.4906, 0.6913], ["Al", 0.9247, 0.7185, 0.2922], ["O", 0.8697, 0.1448, 0.7927], ["Nd", 0.0068, 0.9466, 0.0823], ["O", 0.4149, 0.0411, 0.9955], ["O", 0.0506, 0.3008, 0.0043]]}, "run_times": ["r²SCAN and HSE06 on the channel's crystal in our DFT code (8 atoms): 8 s on 16 vCPUs (Intel Xeon).", "melt, quench and vibrations of the glass with PET-MAD, 6 runs (105 atoms): 1,451 to 5,442 s each on 4 vCPUs (AMD EPYC, Intel Xeon).", "r²SCAN relaxation of the glass in our DFT code, 6 runs (105 atoms): 212 to 627 s each on 16 vCPUs (AMD EPYC, Intel Xeon).", "levels of the glass in our DFT code, once with HSE06 and twice with dielectric-dependent PBE0, 6 runs (105 atoms): 181 to 451 s each on 16 vCPUs (AMD EPYC).", "melt and quench of the insulator on the channel with PET-MAD, 10 runs (280 atoms): 834 to 1,718 s each on 16 vCPUs (AMD EPYC).", "r²SCAN relaxation of the stack in our DFT code, 10 runs (376 atoms): 220 to 692 s each on 16 vCPUs (AMD EPYC, Intel Xeon)."]}